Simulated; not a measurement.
{"formula": "NaNH2", "space_group": "Fddd", "property": "refractive index and optical absorption", "method": {"name": "r²SCAN by independent particles, moved to HSE06's gap, without excitons, local fields, phonons or spin–orbit coupling", "program": "dft", "known_error": "In our tests on 54 crystals with direct gaps over 1.2 eV, it missed the refractive index measured below the gap by 3% on average, while Abbe numbers were about a quarter too high, and absorption near the edge was often only half the measured."}, "notes": ["The onsets share the error of HSE06's gap. In our tests on 150 semiconductors to which it gave 1 to 4 eV, HSE06 missed the measured gap by 0.3 eV on average, and was up to about 1 eV too narrow in ionic ones.", "The remaining notes are on the crystal's structure and ground state.", "The gap in r²SCAN is typically 20 to 30% too narrow, by our tests."], "values": {"refractive_index_at_long_wavelengths": 1.53, "electronic_permittivity": 2.34, "refractive_index_at_589_nm": 1.56, "refractive_index_at_589_nm_by_polarisation": {"along a": 1.55, "along b": 1.62, "along c": 1.52}, "birefringence_at_long_wavelengths": 0.067, "birefringence_at_589_nm": 0.1, "abbe_number": 21, "onset_of_direct_absorption_at_1_per_μm_eV": 3.35, "onset_above_band_gap_eV": 0.03, "onset_of_direct_absorption_at_10_per_μm_eV": 5.33, "direct_absorption_at_589_nm_per_μm": 0, "efficiency_of_an_ideal_solar_cell_0.5_μm_thick_by_direct_absorption_percent": 1.9}, "structure": {"origin_choice": 2, "cell": {"a": 7.846, "b": 9.015, "c": 10.182}, "sites": [["Na", "16g", 0.125, 0.125, 0.2721], ["N", "16e", 0.3661, 0.125, 0.125], ["H", "32h", 0.051, 0.3399, 0.8039]], "relaxed_in": "r²SCAN", "starting_structure": "a measured one, of the deuterated compound, from the Crystallography Open Database"}, "ground_state": {"method": "r²SCAN", "program": "dft", "energy_above_hull_meV_per_atom": 0, "magnetic_order": "none"}, "notes_on_the_results": {"notes": ["Every transition is moved up by 0.92 eV, which makes the least direct gap 3.33 eV, as in HSE06. That is also its band gap, to within 0.02 eV.", "The transition across r²SCAN's least direct gap, at Γ, is allowed: its Kane energy 2|p|²/m is 1.3 eV, as a mean over polarisations (0.00 along a, 4.0 along b and 0.00 along c).", "Some polarisation reaches 1 per μm at 3.33 eV, and at 4.44 eV all of them do, a spread of 1.11 eV. By axis, it is first reached at 4.44 eV along a, 3.33 eV along b and 3.98 eV along c.", "Up to 10 eV, the mean ε₂, smoothed, has peaks of 1.5 at 7.4 eV and 1.6 at 9.1 eV."]}, "run_times": {"this_property": ["HSE06 single point with band energies (16 atoms, 4×4×4 k-mesh, bands at 1 k-point): 26 s on 16 vCPUs (AMD EPYC).", "r²SCAN single point with independent-particle optics, 2 runs (16 atoms, 105 k-points): 6 s (1 k-point for the optics, 22 empty bands) and 64 s (43 empty bands) on 4 vCPUs (AMD EPYC).", "Together these used 12 vCPU-minutes."]}}